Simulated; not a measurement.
{"formula": "Pb2ZrTiO6", "space_group": "Cm", "property": "surface energy and band edges", "of": {"face": "(1 1 0)", "terminations": ["half a plane of Pb, with O at 0.30 Å beneath it as cut", "half a plane of Pb, with 4 O at 1.67 Å beneath it as cut"]}, "method": {"name": "r²SCAN on a slab", "program": "dft"}, "notes": ["Those differ slightly, which adds to the error of any difference between the runs, and can by itself fail a check.", "The cut leaves half of one plane on each side, and a face that ends in a whole plane can have very different values.", "The cut breaks 12.0 Pb–O (2.38 to 2.69 Å), 3.0 Ti–O (2.37 Å) and 3.0 Zr–O (2.17 Å) bonds per nm², besides 9.0 Pb–O (2.82 to 2.97 Å) contacts, for the two new faces together.", "The slab's two sides differ, so its energy and stress are their means, and any pair of numbers is in the order of the terminations.", "The slab is bare and stoichiometric. A learned potential (PET-OMat) chose its cut.", "The values leave out spin–orbit coupling.", "The remaining notes are on the crystal's structure and ground state.", "In a wide-gap oxide of Ti, V, Nb, Ta, Mo or W, the gap in r²SCAN is typically 0 to 15% below the measured edge of absorption, by our tests.", "With spin–orbit coupling a gap in r²SCAN is usually too narrow, so it needn't be nearer the real one than the gap without."], "caution": "Some of these results are doubtful; see the notes after them.", "values": {"mean_surface_energy_J_per_m2": null, "ionisation_energy_eV": null, "electron_affinity_eV": null}, "structure": {"cell": {"a": 5.962, "b": 5.804, "c": 7.983, "beta": 90.44}, "sites": [["Pb", "2a", 0, 0, 0], ["Pb", "2a", 0.001, 0, 0.5207], ["Zr", "2a", 0.4454, 0, 0.2727], ["Ti", "2a", 0.4693, 0, 0.7731], ["O", "2a", 0.3984, 0, 0.0136], ["O", "2a", 0.4001, 0, 0.5399], ["O", "4b", 0.1559, 0.2506, 0.7797], ["O", "4b", 0.1641, 0.2363, 0.2844]], "relaxed_in": "r²SCAN", "starting_structure": "a calculated one from the Materials Project", "slab": {"atoms": 100, "thickness_A": 20.8, "surface_cell": {"a": 7.98, "b": 8.32, "gamma": 90.3}}}, "ground_state": {"method": "r²SCAN", "program": "dft", "energy_above_hull_meV_per_atom": 29, "magnetic_order": "none"}, "notes_on_the_results": {"notes": ["As cut, the slab has an electric field inside, from a polar cut or from charge that passes between its sides, and it wasn't relaxed. Another termination of this face needn't have one. Such a field tilts a slab's levels, and makes its energy depend on its thickness. So its figures are unreliable, and none is given as a value.", "The remaining notes are on the crystal's structure and ground state.", "The crystal's relaxation began in space group P1 with 10 atoms in the primitive cell, and ended within 0.03 Å of the higher symmetry of space group Cm.", "Another structure of this formula, one from the Materials Project in space group P4mm, lies 8 meV per atom below the crystal."], "on_the_method": {"known_error": "None applies, since it gives no value."}}, "run_times": {"this_property": ["The learned potential PET-OMat, first guess at the structure, which DFT may not use (10 atoms): 11 s on 4 vCPUs (AMD EPYC).", "The learned potential PET-OMat, screening and relaxations of candidate slabs, 6 runs (at most 128 atoms): from 50 s (1 face) to 5.4 min (12 faces) on 16 vCPUs, summing to 13 min.", "r²SCAN single point, 2 runs (30 atoms, cell with vacuum): 38 s (25 k-points) and 2.8 min (169 k-points) on 16 vCPUs (AMD EPYC).", "r²SCAN single point, 5 runs: from 16 s (10 atoms, 108 k-points) to 31 s (20 atoms, 54 k-points) on 4 vCPUs (AMD EPYC), summing to 1.8 min.", "r²SCAN single point, 29 runs: from 9 s (20 atoms, 63 k-points) to 8.4 min (100 atoms, 49 k-points, cell with vacuum) on 16 vCPUs, summing to 48 min.", "r²SCAN relaxation in a fixed cell, 4 runs (9 k-points, cell with vacuum): from 31 s (40 atoms, 8 steps) to 82 s (60 atoms, 9 steps) on 16 vCPUs (AMD EPYC), summing to 3.6 min.", "r²SCAN single point with band energies, 2 runs (60 atoms, 12 k-points, bands at 29 k-points, cell with vacuum): 87 to 88 s each on 16 vCPUs (AMD EPYC).", "r²SCAN single point with band energies, 2 runs (10 atoms, bands at 1 k-point): 12 s (50 k-points) and 13 s (60 k-points) on 4 vCPUs (AMD EPYC).", "HSE06 single point with band energies (10 atoms, 50 k-points, bands at 4 k-points): 19 s on 16 vCPUs (AMD EPYC).", "HSE06 single point, 2 runs (40 atoms, 6 k-points, cell with vacuum): 17 to 19 min each on 16 vCPUs (AMD EPYC).", "Together these used 29 vCPU-hours.", "These runs were for 11 cuts of its faces together."]}}